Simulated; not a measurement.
{"formula": "Ca2GdO3", "space_group": "P-3m1", "property": "Bader charges", "method": {"name": "r²SCAN, with Bader's analysis of the density", "program": "our DFT code", "known_error": "In our tests on over 100 crystals, our DFT code's and VASP's mean charges of an element differed by 0.01 e in the median, and by about 0.3 e at most, in perchlorates, where our DFT code's match a calculation with all the electrons."}, "notes": ["A Bader charge is not an oxidation state: in a salt it's usually smaller, and in an alloy it also counts how the atoms share the space.", "Our own script averages the atoms' charges, and gives any maximum of the density on a bond between two like atoms of a non-metal or metalloid to those atoms.", "Electrons between the atoms, as in an electride, count as an atom's unless the density has a maximum there.", "The remaining notes are on the crystal's structure and ground state.", "Without a U, r²SCAN can turn an insulating oxide or halide with moments into a metal.", "r²SCAN can choose the wrong magnetic order in a metal."], "caution": "The crystal's structure or ground state is in some doubt; see the notes after the results.", "structure": {"cell": {"a": 3.387, "c": 8.444}, "sites": [["Ca", "2d", "1/3", "2/3", 0.3371], ["Gd", "1a", 0, 0, 0], ["O", "1b", 0, 0, 0.5], ["O", "2d", "1/3", "2/3", 0.8279]], "relaxed_in": "r²SCAN", "starting_structure": "a calculated one from the Open Quantum Materials Database"}, "values": {"mean_charges_e": {"Ca": 1.48, "Gd": 1.61, "O": -1.52}, "mean_basin_volumes_Å3": {"Ca": 11.7, "Gd": 16.6, "O": 14.7}}, "ground_state": {"method": "r²SCAN", "program": "our DFT code", "energy_above_hull_meV_per_atom": 73, "magnetic_order": "antiferromagnetic"}, "notes_on_the_results": {"notes": ["The remaining notes are on the crystal's structure and ground state.", "A non-collinear magnetic order, of which none was calculated, is likely to be lower.", "In its magnetic order, a distortion shifts atoms by up to 0.01 Å, which is averaged out in the structure that is given."]}, "run_times": {"this_property": ["Our DFT code, r²SCAN single point with Bader charges (24 atoms, 288 k-points, spin-polarised): 67 s on 16 vCPUs (AMD EPYC)."]}}